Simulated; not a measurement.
{"material": "amorphous SiO₂/largely crystalline HfO₂ with an oxide layer of B", "family": "dipole layers between amorphous silica and largely crystalline hafnia", "design": {"dopant": "B", "codopant": null, "share": 50}, "added_cations_1e14_per_cm2": {"B": 7.26}, "method": "Learned potentials made this structure. NEP89 quenched the two films, and PET-MAD relaxed them, and then, with every mass set to 25 u, melted the middle of the stack at 5000 K, held it at 3200 K for 4.5 ps, cooled it to 1400 K in 9 ps and then to 100 K, and relaxed it. r²SCAN at 500 eV (PAW, Γ point, dipole correction) then relaxed it for up to 12 steps, towards 0.12 eV/Å. Atoms tagged 0 stayed where the potentials put them, and those tagged 2 moved as one body. A threshold shift is the vacuum step of a blank, which is the same stack with a layer of HfO₂, less this stack's.", "check_against_measurements": "This method missed its check: for six elements, differences between mean shifts were 0.32 V off, where 0.25 was allowed and predicting no change gives 0.44. That supports a large change's direction, and not its size. The other quantities are unchecked. No measured shift was compared for B.", "limits": "There is no silicon channel, gate metal or fixed charge, and the layer was put at the interface by hand. The potentials have no explicit long-range electrostatics. PET-MAD's energies favour large dipoles more than r²SCAN's do, so it probably exaggerates differences between layers. The slab's free faces can set its gap.", "note": "This is one small glass. Its step scatters by about 0.8 V from glass to glass, so only the mean of many is a prediction. A state's shares are as the DFT code divides it among the atoms, and another division would give other shares.", "caution": "Some of these results are doubtful; see the notes after them.", "zero_of_the_shifts": "The blank only adds HfO₂ to HfO₂, which should shift nothing, yet its vacuum step lies 0.26 ± 0.05 V from that of the stack with no layer, for an unknown cause. So the zero of these shifts is unsure by about that much, and those from the blank were mostly more negative than the measured ones. This layer's mean shift is negative from the blank and positive from the stack with no layer, so the calculation doesn't show which way it moves a threshold.", "threshold_shift_of_all_cells_V": {"mean": -0.07, "standard_error": 0.08, "cells": 127, "mean_from_the_stack_with_no_layer": 0.189}, "r2SCAN": {"vacuum_step_hafnia_less_silica_eV": -1.937, "slab_gap_eV": 3.972, "highest_filled_state_shares": {"O": 0.94, "Si": 0.0, "Hf": 0.03, "B": 0.02}, "lowest_empty_state_shares": {"O": 0.39, "Si": 0.0, "Hf": 0.6, "B": 0.0}, "threshold_shift_V": 0.542, "largest_force_left_eV_per_angstrom": 0.075, "dopants": {"B": {"effective_coordination_number": 2.95, "oxygen_bond_angstrom": 1.367, "share_of_its_oxygens_on_Si": 0.29, "share_of_its_oxygens_on_Hf": 0.62}}, "Si_O_Si_bridges": 45, "oxygens_on_one_Si": 6, "O_O_bonds": 0}, "structure_from_the_learned_potentials": {"cell_angstrom": [10.5, 10.5, 29.0], "elements": "O O Si O Si O O O O O Si Si O O O O O O O Si O O Si O O O O O Si O O O O Si O Si O Si O O Si O O O Si O O O Si O Si Si Si Si Si O O O O O O O O O Si Si Si Si O Si O Si O O O Hf O O O O O O O Hf Hf O O O O O Hf Hf O O O O O O Hf Hf O O Hf O Hf O O Hf Hf O Hf Hf O O Hf O Hf O O Hf O O O O O O Hf O Hf O O Hf O O O Hf O Hf Hf O O Hf Hf O B B B B O O O O O B O O O O B O O O B B", "tags": "11101100100001111100010011001010101110101001101101000000001100000111111121221212111222211121221111211111122112211222122221212222112211121122211211111111111111111111", "positions_angstrom": [[1.863, 3.368, 11.617], [10.454, 3.977, 9.829], [1.863, 0.645, 9.707], [2.556, 7.418, 8.929], [0.442, 2.901, 11.006], [9.298, 0.195, 12.748], [2.048, 0.667, 8.102], [3.734, 3.728, 6.169], [1.554, 9.588, 10.052], [0.396, 8.59, 7.885], [4.088, 7.032, 8.579], [5.14, 9.681, 7.05], [4.251, 5.845, 7.492], [1.963, 0.258, 17.66], [4.288, 9.866, 11.042], [9.181, 5.746, 11.88], [0.323, 7.252, 10.18], [1.842, 5.79, 12.542], [7.866, 5.01, 7.78], [4.957, 4.532, 6.853], [5.914, 10.472, 8.252], [8.08, 0.103, 9.608], [1.022, 4.642, 8.743], [4.654, 8.32, 7.789], [5.793, 1.525, 10.313], [6.456, 8.797, 10.423], [7.579, 8.41, 8.081], [7.849, 2.363, 8.519], [8.847, 1.725, 12.649], [9.134, 9.117, 6.008], [10.082, 2.732, 12.373], [1.551, 3.405, 7.831], [7.296, 4.26, 10.145], [1.189, 8.236, 9.233], [5.952, 9.473, 13.023], [9.46, 7.159, 11.018], [4.612, 7.496, 12.062], [7.139, 3.821, 8.599], [4.068, 4.854, 11.593], [9.204, 5.132, 5.637], [2.464, 4.834, 11.383], [6.347, 9.361, 5.975], [3.873, 10.435, 6.377], [2.175, 5.144, 9.798], [5.384, 8.854, 11.633], [7.524, 7.031, 5.894], [6.501, 5.786, 11.945], [0.582, 1.486, 10.231], [2.306, 0.413, 6.519], [3.144, 1.4, 10.388], [7.704, 5.474, 6.231], [7.001, 9.549, 9.075], [0.225, 5.644, 6.024], [2.143, 3.384, 6.289], [7.676, 8.526, 6.455], [5.615, 3.677, 8.07], [6.231, 4.824, 5.825], [2.024, 1.841, 5.785], [5.008, 6.495, 9.782], [7.981, 2.007, 11.338], [0.423, 7.21, 5.568], [0.58, 5.734, 7.618], [1.295, 9.807, 5.853], [1.266, 4.502, 5.46], [0.193, 8.676, 6.293], [5.035, 6.109, 11.362], [7.783, 5.533, 11.001], [7.401, 1.539, 9.927], [8.191, 6.797, 10.041], [4.962, 10.472, 13.873], [4.708, 1.219, 12.79], [4.506, 0.972, 11.157], [9.232, 6.89, 21.705], [5.312, 7.908, 18.306], [7.483, 9.642, 23.479], [5.736, 8.354, 23.099], [4.114, 10.467, 19.785], [2.237, 4.37, 21.516], [1.813, 2.885, 18.93], [3.987, 1.96, 23.538], [7.543, 3.21, 19.64], [6.315, 0.177, 17.607], [5.094, 3.562, 15.763], [9.239, 3.111, 23.104], [0.484, 0.526, 22.005], [5.741, 4.362, 21.519], [0.488, 1.96, 23.532], [6.987, 8.872, 16.246], [0.501, 0.383, 19.911], [7.391, 5.709, 19.887], [9.234, 8.354, 23.098], [9.369, 9.554, 19.318], [3.98, 9.644, 23.473], [7.484, 7.202, 23.526], [9.465, 3.116, 18.09], [0.748, 2.794, 16.181], [7.751, 8.445, 18.899], [7.515, 0.406, 19.863], [7.484, 5.771, 21.999], [5.954, 9.605, 19.324], [5.714, 2.774, 17.969], [2.967, 7.972, 18.796], [7.208, 7.041, 17.192], [3.654, 6.446, 17.265], [2.212, 9.828, 19.34], [3.982, 7.204, 23.525], [3.985, 4.399, 23.471], [2.112, 4.709, 19.29], [0.643, 1.715, 17.804], [0.48, 9.645, 23.47], [3.983, 5.773, 21.999], [1.5, 7.459, 17.213], [8.899, 5.801, 17.52], [7.489, 1.958, 23.54], [3.985, 0.526, 22.011], [0.486, 4.401, 23.467], [9.056, 4.712, 19.284], [5.738, 9.612, 21.521], [2.235, 6.892, 21.701], [5.739, 3.108, 23.106], [2.238, 1.64, 21.717], [0.494, 8.498, 18.747], [5.734, 6.886, 21.709], [4.007, 5.226, 19.815], [2.232, 9.616, 21.515], [9.237, 4.365, 21.516], [2.238, 3.112, 23.101], [5.738, 1.637, 21.724], [4.758, 5.524, 15.776], [2.722, 8.46, 15.978], [9.235, 1.641, 21.72], [7.486, 0.523, 22.012], [0.367, 5.474, 19.927], [1.258, 5.453, 17.527], [7.206, 2.483, 16.228], [2.234, 8.356, 23.095], [9.32, 0.502, 17.882], [5.861, 4.404, 19.352], [0.484, 5.775, 21.994], [7.489, 4.398, 23.474], [9.229, 9.616, 21.519], [7.717, 1.784, 18.256], [10.394, 4.55, 16.12], [0.485, 7.205, 23.521], [9.337, 9.348, 12.876], [2.498, 9.216, 14.878], [2.025, 5.625, 13.919], [0.078, 8.679, 14.848], [0.924, 5.445, 14.717], [7.996, 2.057, 14.0], [1.212, 9.318, 14.373], [3.279, 5.659, 14.464], [8.73, 3.984, 15.196], [6.356, 10.037, 16.312], [5.712, 0.242, 15.299], [0.037, 7.96, 16.007], [9.451, 8.757, 14.101], [6.373, 6.494, 15.455], [4.051, 7.421, 18.131], [3.499, 9.853, 14.19], [9.258, 8.559, 11.771], [5.996, 5.431, 17.678], [8.004, 2.887, 15.068], [5.908, 2.955, 16.608]]}, "structure_after_r2SCAN": {"cell_angstrom": [10.5, 10.5, 29.0], "elements": "O O Si O Si O O O O O Si Si O O O O O O O Si O O Si O O O O O Si O O O O Si O Si O Si O O Si O O O Si O O O Si O Si Si Si Si Si O O O O O O O O O Si Si Si Si O Si O Si O O O Hf O O O O O O O Hf Hf O O O O O Hf Hf O O O O O O Hf Hf O O Hf O Hf O O Hf Hf O Hf Hf O O Hf O Hf O O Hf O O O O O O Hf O Hf O O Hf O O O Hf O Hf Hf O O Hf Hf O B B B B O O O O O B O O O O B O O O B B", "tags": "11101100100001111100010011001010101110101001101101000000001100000111111121221212111222211121221111211111122112211222122221212222112211121122211211111111111111111111", "positions_angstrom": [[1.878, 3.449, 11.633], [10.459, 4.01, 9.836], [1.849, 0.659, 9.692], [2.556, 7.418, 8.929], [0.481, 2.941, 10.995], [9.233, 0.26, 12.703], [2.048, 0.667, 8.102], [3.734, 3.728, 6.169], [1.549, 9.6, 10.052], [0.396, 8.59, 7.885], [4.088, 7.032, 8.579], [5.14, 9.681, 7.05], [4.251, 5.845, 7.492], [2.075, 0.836, 17.342], [4.291, 9.983, 10.994], [9.157, 5.815, 11.864], [0.318, 7.25, 10.167], [1.842, 5.98, 12.361], [7.866, 5.01, 7.78], [4.957, 4.532, 6.853], [5.914, 10.472, 8.252], [8.08, 0.103, 9.611], [1.022, 4.642, 8.743], [4.654, 8.32, 7.789], [5.796, 1.598, 10.179], [6.447, 8.829, 10.433], [7.579, 8.41, 8.081], [7.849, 2.363, 8.519], [8.849, 1.8, 12.591], [9.134, 9.117, 6.008], [10.099, 2.772, 12.334], [1.551, 3.405, 7.831], [7.289, 4.288, 10.143], [1.189, 8.236, 9.233], [5.905, 9.678, 12.986], [9.432, 7.198, 10.965], [4.631, 7.602, 12.065], [7.139, 3.821, 8.599], [4.078, 4.934, 11.619], [9.204, 5.132, 5.637], [2.486, 4.902, 11.336], [6.347, 9.361, 5.975], [3.873, 10.435, 6.377], [2.217, 5.135, 9.744], [5.368, 8.974, 11.623], [7.524, 7.031, 5.894], [6.499, 5.853, 11.947], [0.588, 1.516, 10.236], [2.306, 0.413, 6.519], [3.123, 1.486, 10.298], [7.704, 5.474, 6.231], [7.001, 9.549, 9.075], [0.225, 5.644, 6.024], [2.143, 3.384, 6.289], [7.676, 8.526, 6.455], [5.615, 3.677, 8.07], [6.231, 4.824, 5.825], [2.024, 1.841, 5.785], [5.009, 6.537, 9.793], [7.944, 2.052, 11.31], [0.423, 7.21, 5.568], [0.58, 5.734, 7.618], [1.295, 9.807, 5.853], [1.266, 4.502, 5.46], [0.193, 8.676, 6.293], [5.034, 6.199, 11.375], [7.764, 5.572, 10.985], [7.41, 1.545, 9.896], [8.168, 6.811, 9.994], [4.942, 10.791, 13.715], [4.747, 1.485, 12.602], [4.506, 1.098, 11.02], [9.378, 7.508, 21.407], [5.408, 8.529, 17.974], [7.628, 10.261, 23.181], [5.881, 8.972, 22.801], [4.247, 11.086, 19.498], [2.382, 4.989, 21.217], [1.942, 3.448, 18.649], [4.132, 2.578, 23.24], [7.695, 3.832, 19.352], [6.428, 0.78, 17.35], [5.178, 4.162, 15.538], [9.384, 3.73, 22.805], [0.63, 1.145, 21.706], [5.886, 4.98, 21.22], [0.634, 2.579, 23.234], [7.186, 9.503, 15.997], [0.632, 1.013, 19.611], [7.544, 6.324, 19.589], [9.379, 8.973, 22.799], [9.493, 10.166, 19.038], [4.125, 10.263, 23.175], [7.629, 7.821, 23.228], [9.598, 3.727, 17.776], [0.856, 3.371, 15.869], [7.869, 9.046, 18.631], [7.642, 1.012, 19.581], [7.63, 6.39, 21.701], [6.08, 10.196, 19.036], [5.796, 3.385, 17.751], [3.085, 8.584, 18.546], [7.319, 7.654, 16.874], [3.733, 6.971, 17.088], [2.348, 10.457, 19.041], [4.127, 7.823, 23.227], [4.13, 5.018, 23.173], [2.251, 5.266, 19.0], [0.77, 2.306, 17.489], [0.625, 10.264, 23.172], [4.128, 6.392, 21.701], [1.546, 7.953, 17.07], [8.981, 6.341, 17.192], [7.634, 2.576, 23.242], [4.13, 1.145, 21.713], [0.632, 5.019, 23.168], [9.201, 5.32, 18.988], [5.884, 10.231, 21.222], [2.38, 7.511, 21.403], [5.884, 3.727, 22.808], [2.383, 2.259, 21.419], [0.619, 9.087, 18.579], [5.88, 7.505, 21.411], [4.146, 5.822, 19.533], [2.377, 10.235, 21.217], [9.382, 4.984, 21.218], [2.383, 3.73, 22.803], [5.883, 2.256, 21.426], [4.81, 6.116, 15.545], [2.717, 8.901, 15.785], [9.38, 2.259, 21.421], [7.631, 1.142, 21.714], [0.518, 6.081, 19.636], [1.322, 5.935, 17.262], [7.251, 3.023, 16.012], [2.379, 8.975, 22.796], [9.444, 1.113, 17.602], [5.998, 5.03, 19.066], [0.629, 6.394, 21.695], [7.634, 5.017, 23.176], [9.374, 10.234, 21.22], [7.849, 2.386, 17.995], [10.395, 5.074, 15.848], [0.63, 7.823, 23.223], [9.297, 9.408, 12.734], [2.459, 9.595, 14.654], [2.029, 6.08, 13.736], [0.076, 8.975, 14.696], [0.902, 6.105, 14.523], [8.068, 2.26, 13.943], [1.176, 9.599, 14.132], [3.272, 6.163, 14.293], [8.804, 4.371, 14.852], [6.452, 10.607, 16.076], [5.667, 0.701, 15.11], [0.027, 8.515, 15.977], [9.474, 8.784, 13.936], [6.362, 7.172, 15.185], [4.149, 8.011, 17.874], [3.444, 10.247, 13.98], [9.198, 8.65, 11.617], [6.124, 6.037, 17.386], [8.075, 3.27, 14.837], [5.977, 3.54, 16.388]]}, "notes_on_the_results": {"known_limit": "The melt's height was fixed by an assumed volume for each oxide, mostly near its crystal's, so the added thickness largely repeats that input, and says little about which volumes suit a glass. Also, the blank's own HfO₂ opens about two Si–O–Si bridges a cell, and leaves about four more oxygens on one Si, so a gain in bridges against the blank needn't mean that a layer makes any. "}, "run_times": ["melt and quench of 2 cells with the learned potential PET-MAD, 64 runs (164 atoms): 2,351 to 4,803 s each on 4 vCPUs (AMD EPYC, Intel Xeon).", "r²SCAN relaxation, 128 runs (164 atoms): 96 to 655 s each on 16 vCPUs (AMD EPYC, Intel Xeon).", "HSE06 single point, 4 runs (164 atoms): 414 to 902 s each on 16 vCPUs (AMD EPYC, Intel Xeon)."]}